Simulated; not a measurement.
{"film": "amorphous Ga–Zn oxide (Ga:Zn = 1:5)", "defect": "one added H", "method": "Plane-wave PAW DFT in VASP 6.6.1, with the potentials In_d, Ga_d_GW, Zn, O and H, at 450 eV, in a periodic amorphous cell of about 72 metal atoms, made self-consistent at the one k-point (¼, ¼, ¼). Each run begins with a rough one in PBEsol, which in a charged cell gives a BRMIX warning, as it starts from neutral atoms. Every run is a single point at a structure that r²SCAN relaxed in our DFT code, in a cell that a learned potential had quenched. A defect's structure is a minimum from a search about one site. It needn't be the lowest there, nor its charge the stable one. The cell has one defect for about 100 O, and a uniform background cancels any charge. Its O are matched to the perfect film's by the least movement, which also names any vacant site, and a distance from the defect is from the nearest of that site and its H. r²SCAN and LAK are meta-GGAs, and HSE06 is a screened hybrid. A quadrupole coupling, as NMR sees it, is C_Q = eQV_zz/h, where V_zz is the largest principal value in size of the electric field gradient at the nucleus, with the atoms at rest and no spin. η is that tensor's asymmetry, from 0 to 1, and near 1 the sign of C_Q means little. Q is 2.85783 for ²H, −25.58 for ¹⁷O, 772 for ¹¹⁵In, 107 for ⁷¹Ga and 122 for ⁶⁷Zn, in mb (Pyykkö, Mol. Phys. 116, 1328, 2018), the last good to 8%. The cores are frozen, so their polarisation is left out. The atoms described are any H, any hydroxyl's O, the nearest metal to any H on metal and, where electrons are trapped, the nearby metal or pair of metals whose spheres gain most s electrons in r²SCAN. Beside an H, those must also match the metals that hold the electrons in our DFT code. If that leaves no O or no metal, the most changed one is added, which is that within 4 Å whose 1s level the defect moves most, up or down. In, Ga and Zn count as bonded to O within 2.65, 2.35 and 2.5 Å, and to H within 2.45, 2.2 and 2.25, and H to O within 1.3.", "film's_making": "The film is modelled by 7 cubic, periodic and stoichiometric cells of 150 atoms, with no surface and no hydrogen of their own. A learned potential cooled each from a melt, at 30 K/ps from 1,900 to 700 K, at no pressure. Most compositions were cooled more slowly, but those like this one then tend to crystallise. 1 more of this film's cells was dropped for beginning to crystallise. r²SCAN relaxed the cells to zero pressure, though a cube keeps a shear stress of about 1 GPa, and aged them: it put a vacancy (neutral, and +2) or a proton at each O, or a hydride beside each metal atom, relaxed, undid that and relaxed again, and kept any form that was over 0.04 eV lower with no O–O or metal–metal bond. A wider search can still find lower ones. A sputtered or ALD film isn't made so, and its structure may differ.", "known_errors": "Against PySCF's r²SCAN with all electrons in 11 small molecules, the gradients at In, Ga and Zn were on average 10 to 12% too small with the usual potentials, and 2 to 4% with semicore ones, which free the next s and p shells. With either they were about 4% too small at O, and 3% too large at H. In four cells of amorphous InGaZnO₄, semicore potentials raised In's by 10%, Ga's by 9% and Zn's by 4%. No value here is corrected for that. In five defects' cells with the usual potentials, a cutoff of 600 eV or four k-points moved an element's in r²SCAN by under 1% on average. No larger cell was tried, and no second code has repeated a film.", "lab_check": "Against seven measured couplings of Zn, Ga and O in crystalline oxides and hydroxides, r²SCAN's median miss was 20%, which misses our bar of 15%, LAK's 20% and HSE06's 18%. r²SCAN's were 20 to 26% too small at three Ga, 43% at the one Zn, and up to 17% too large at three O. With semicore potentials, which we tried afterwards, its median miss was 18%. We found none at In or H, or in a film.", "series": "Quadrupole couplings: added H atoms in amorphous Ga–Zn oxide (Ga:Zn = 1:5)", "cell": {"name": "cell 5, site 117", "atoms_with_no_defect": "Ga12 Zn60 O78", "side_Å": 12.34, "film's_density_g/cm³": 5.27}, "charge": "−1", "hydrogen_is": "a hydroxyl", "atoms_within_4_Å_of_the_defect_or_described_below,_by_their_numbers_in_this_cell,_xyz_in_Å": "H 150: 0.00 0.00 0.00; O 79: 0.21 -0.88 0.41; O 138: 0.06 1.23 -1.00; Zn 22: 1.44 -1.69 -0.96; Ga 8: 1.61 1.84 -0.14; Zn 44: -0.79 0.03 -2.35; Zn 53: -1.21 -1.80 1.55; Zn 17: 1.60 -0.80 1.99; O 80: 2.53 0.65 0.88; Zn 60: -1.08 2.70 -0.46; O 117: -2.66 -0.01 -1.33; Zn 19: -3.01 0.52 0.47; O 123: -2.31 2.32 1.01; O 119: 0.47 -2.47 2.35; O 142: 0.07 1.98 2.85; O 118: -2.83 -0.65 1.97; O 140: 2.44 -0.83 -2.45; O 135: -1.99 -2.95 0.23; O 96: 0.81 3.49 0.29; Zn 52: -2.89 -1.99 -1.31; O 121: 3.05 -2.21 0.20; O 133: 2.71 2.10 -1.62; O 92: 1.04 -3.63 -0.90; Ga 0: -0.75 -2.17 -3.48", "about_this_form": ["Its H is bonded as at charge +1, and metals nearby trap the two further electrons. Except in Ga-rich films with no In, such forms nearly always lie over their site's form at +1 in HSE06, even with the Fermi level at the conduction edge.", "The film doesn't go back once this defect is undone, so its changes include a lasting rearrangement."], "nuclei": [{"nucleus": "²H of atom 150", "is": "a hydroxyl's H", "neighbours_(and_how_many_O_each_metal_has)": "nearest O at 0.992 and 1.59 Å; its O has Zn at 2.01 Å (4 O), Zn at 2.04 Å (4 O), Zn at 2.11 Å (4 O)", "C_Q_MHz": {"r²SCAN": 0.202, "LAK": 0.199, "HSE06": 0.202}, "η": {"r²SCAN": 0.01, "LAK": 0.01, "HSE06": 0.01}}, {"nucleus": "¹⁷O of atom 79", "is": "a hydroxyl's O", "neighbours_(and_how_many_O_each_metal_has)": "Zn at 2.01 Å (4 O), Zn at 2.04 Å (4 O), Zn at 2.11 Å (4 O); H at 0.992 Å", "from_the_defect_Å": 0.99, "in_the_perfect_film": "Ga at 1.85 Å (4 O), Zn at 1.88 Å (4 O), Zn at 1.98 Å (4 O)", "moved_from_there_Å": 2.93, "in_the_perfect_film_in_r²SCAN": {"C_Q_MHz": 5.08, "η": 0.45}, "C_Q_MHz": {"r²SCAN": 3.69, "LAK": 3.74, "HSE06": 3.76}, "η": {"r²SCAN": 0.82, "LAK": 0.95, "HSE06": 0.84}}, {"nucleus": "⁷¹Ga of atom 0", "is": "a metal with a share of the trapped electrons", "neighbours": "O at 1.85, 1.89 and 1.92 Å; nearest metal Zn at 2.47 Å", "from_the_defect_Å": 4.17, "in_the_perfect_film": "O at 1.83, 1.84, 1.85 and 1.87 Å; nearest metal Zn at 2.95 Å", "moved_from_there_Å": 0.61, "s_electrons_gained_in_r²SCAN": 0.09, "in_the_perfect_film_in_r²SCAN": {"C_Q_MHz": -9.6, "η": 0.86}, "C_Q_MHz": {"r²SCAN": -18.1, "LAK": -19.4, "HSE06": -19.3}, "η": {"r²SCAN": 0.6, "LAK": 0.55, "HSE06": 0.58}}, {"nucleus": "⁶⁷Zn of atom 44", "is": "a metal with a share of the trapped electrons", "neighbours": "O at 1.99, 2.03 and 2.13 Å; nearest metal Ga at 2.47 Å", "from_the_defect_Å": 2.48, "in_the_perfect_film": "O at 1.88, 1.91, 1.97 and 2.06 Å; nearest metal Zn at 2.82 Å", "moved_from_there_Å": 0.37, "s_electrons_gained_in_r²SCAN": 0.07, "in_the_perfect_film_in_r²SCAN": {"C_Q_MHz": 22.5, "η": 0.59}, "C_Q_MHz": {"r²SCAN": -21.4, "LAK": -22.5, "HSE06": -23.0}, "η": {"r²SCAN": 0.53, "LAK": 0.51, "HSE06": 0.49}}], "other_atoms_within_4_Å": {"columns": "the atom (and its neighbours), its distance from the defect in Å, C_Q in MHz in the perfect film in r²SCAN, the same here in r²SCAN, LAK and HSE06, and η here in r²SCAN", "rows": ["O 138 (GaZn2) 1.59 3.37 3.93 3.66 4.08 0.42", "Zn 22 (4 O) 2.42 42.4 11.7 12.0 11.8 0.64", "Ga 8 (4 O) 2.45 -21.3 -20.0 -20.1 -21.0 0.13", "Zn 53 (4 O, was 3 O) 2.67 52.0 19.2 19.7 19.9 0.77", "Zn 17 (4 O) 2.68 28.6 43.6 44.7 43.6 0.08", "O 80 (GaZn2) 2.75 5.43 -5.21 -4.93 -5.37 0.94", "Zn 60 (4 O) 2.94 29.1 31.8 32.4 32.2 0.31", "O 117 (Zn4) 2.97 2.95 3.12 2.98 3.21 0.35", "Zn 19 (4 O) 3.09 23.9 25.1 25.5 25.8 0.79", "O 123 (GaZn3) 3.43 2.80 2.80 2.63 2.91 0.67", "O 119 (GaZn2) 3.44 5.04 3.69 3.50 3.82 0.52", "O 142 (GaZn2) 3.47 2.85 3.30 3.07 3.46 0.49", "O 118 (Zn4) 3.51 -2.56 -1.91 -1.80 -1.98 0.55", "O 140 (GaZn3) 3.56 3.07 3.26 3.13 3.37 0.38", "O 135 (Zn4) 3.57 1.91 -1.23 1.18 -1.28 0.90", "O 96 (GaZn3) 3.59 -3.91 -3.87 -3.72 -3.96 0.89", "Zn 52 (5 O, was 4 O) 3.74 27.1 16.0 16.6 16.3 0.82", "O 121 (Zn4) 3.77 1.70 2.27 2.14 2.32 0.30", "O 133 (Ga3) 3.79 5.62 5.29 4.89 5.55 0.33", "O 92 (Zn4) 3.88 -1.82 1.61 1.56 1.62 0.64"]}, "run_times": ["r²SCAN ground state, with core levels and field gradients, in VASP, 2 runs (150 to 151 atoms): 395 to 433 s each on 16 vCPUs (AMD EPYC).", "LAK ground state, with core levels and field gradients, in VASP (151 atoms): 486 s on 16 vCPUs (AMD EPYC).", "HSE06 ground state, with core levels and field gradients, in VASP (151 atoms): 3,271 s on 16 vCPUs (AMD EPYC)."]}